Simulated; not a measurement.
{"formula": "MgAl2O4", "space_group": "Cmcm", "property": "point defect", "of": {"defect": "F on O's site", "site": ["O", "4c", 0, 0.4518, 0.25]}, "method": {"name": "HSE06 supercell at one k-point, with the atoms held where r²SCAN left them after a search in PBEsol, and corrected for its size", "program": "VASP 6.6.1, with our DFT code for the band gap and the permittivities, and pydefect 0.10.1 for the correction", "known_error": "Twenty donors' levels were 0.13 eV from measured ones on average, but the eight deeper than 0.1 eV were 0.3 off and the worst 1.2."}, "notes": ["Only the nearest neighbours are listed, so longer bonds may be left out.", "The remaining notes are on the crystal's structure and ground state.", "The gap in r²SCAN is typically 20 to 30% too narrow, by our tests."], "caution": "Some of these results are doubtful; see the notes after them.", "values": {"host_band_gap_eV": 7.12, "stable_charges": [1, 0], "further_charges_may_be_stable": true, "transition_levels": [{"charges": "+1/0", "above_valence_band_eV": null, "below_conduction_band_eV": null}]}, "structure": {"cell": {"a": 2.775, "b": 9.17, "c": 9.372}, "sites": [["Mg", "4c", 0, 0.1113, 0.25], ["Al", "8f", 0, 0.3656, 0.0731], ["O", "4a", 0, 0, 0], ["O", "4c", 0, 0.4518, 0.25], ["O", "8f", 0, 0.2699, 0.6101]], "relaxed_in": "r²SCAN", "starting_structure": "a calculated one from the Open Quantum Materials Database"}, "ground_state": {"method": "r²SCAN", "program": "our DFT code", "energy_above_hull_meV_per_atom": 97, "magnetic_order": "none"}, "notes_on_the_results": {"notes": ["Charges from +1 to −1 were calculated, in a supercell of 112 atoms whose images lie 10.7 Å apart. There, at one mean-value k-point, away from Γ, VASP relaxed eleven defect structures with PBEsol, and then, with r²SCAN, the best at each charge that the defect held. A relaxation stops, often at its first step in the second functional, once it is predicted to gain under 4 meV more in the first or 8 meV in the second, and that gain is counted. One that runs out of steps may have up to 50 meV left. The size correction (after Kumagai and Oba) uses a static permittivity of 11.5 to 18.4 by axis. Of three sites it is on the one that is lowest at a charge of +1, by 0.27 and 0.69 eV in PBEsol. Its other charges were started only there, and on another site its levels may differ.", "VASP then ran HSE06 on two of the defect's structures and on the perfect cell, with the atoms held. Those are the states that were stable in r²SCAN or might become so, and the hybrid hasn't tested any other charge. The valence-band top is the perfect cell's highest level, moved by r²SCAN's step from its k-point to the true top, and the gap of 7.1 eV is HSE06's by our DFT code.", "As the Fermi level rises through the gap, the defect's charge goes from +1 to 0. (+1/0) isn't settled: at a charge of 0, the study in r²SCAN, with self-interaction taken out, traps its electron, and the hybrid binds it less than that study does, and by under 0.6 eV if at all, on a structure from that study. It isn't known whether the defect can turn negative.", "Counting from the valence-band top, the study from r²SCAN's energies, in the same gap, has (+1/0) at 6.47 eV. That study's energy at a charge of 0 isn't plain r²SCAN's, whose self-interaction tends to spread a carrier. The trapped electron's energy is taken from its orbital, as calculated in the same structure without that carrier. Not all of that study's levels are settled.", "At a charge of +1, it has 2 Al at 1.99 Å and 2 Mg at 2.12 Å, where O had 2 Al at 1.84 Å and 2 Mg at 2.02 Å.", "With self-interaction taken out, the study in r²SCAN traps an electron 0.65 eV from the conduction-band bottom, at a charge of 0. Methods can differ by half an eV or more on such a carrier, even on one structure.", "These further numbers aren't settled. A state at a charge of 0 isn't counted, since a carrier is bound less than in r²SCAN with its self-interaction taken out. If it is counted, then by HSE06's own states, at +1 and 0, (+1/0) lies 0.05 eV inside the conduction band.", "No starting structure put a second electron into the first one's distortion, so a state with two may lie lower than any here, which would deepen its level or add one.", "HSE06 often makes so wide a gap too narrow, by a few tenths of an eV or, in the widest, by over 2 eV, so levels may lie further from one edge or both than is given, and one just inside the true gap may be missed.", "The remaining notes are on the crystal's structure and ground state.", "The crystal lies 97 meV per atom above another structure of this formula, a measured one (COD 9005807) in space group Fd-3m."]}, "run_times": {"this_property": ["Our DFT code, r²SCAN single point (14 atoms, 80 k-points): 6 s on 4 vCPUs (AMD EPYC).", "Our DFT code, HSE06 single point with band energies (14 atoms, 40 k-points, bands at 3 k-points): 22 s on 16 vCPUs (AMD EPYC).", "Our DFT code, r²SCAN single point with band energies (14 atoms, 225 k-points, bands at 4 k-points): 14 s on 4 vCPUs (Intel Xeon).", "Our DFT code, r²SCAN DFPT Γ-point phonons, permittivity and Born charges with their ground state (14 atoms, 80 k-points, further k-points of its own for the field's response): 14 s on 16 vCPUs (AMD EPYC).", "pydefect, finite-size charge corrections, 14 runs: 2 s each on 4 vCPUs, summing to 28 s.", "Its runs, timed or not, include those on the perfect crystal, and the semilocal search for the defect's structures."]}}